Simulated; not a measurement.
{"material": "amorphous La₆₁Si₃₀Hf₉ oxynitride with 38% N", "family": "amorphous high-κ oxides", "design": {"base": "La", "second": "Hf", "second_percent": 9, "third": "Si", "third_percent": 30, "fourth": null, "fourth_percent": 0, "nitrogen": 38}, "nominal_atomic_percent": {"Hf": 3.71, "La": 25.16, "N": 22.33, "O": 36.43, "Si": 12.37}, "method": "The learned potential PET-MAD-S 1.6 cooled 6 melts of about 97 atoms (starting temperature 3900 to 4100 K) at 85 to 90 K/ps, with its pressure corrected to DFT's, to 45% of their starting temperature, and then to 300 K in a few ps. r²SCAN+rVV10 then relaxed each glass's atoms and volume at 0 K. Springs kept the hot anions from pairing. So fast a quench leaves more disorder than a real glass has, and the composition may really crystallise or unmix. VASP then calculated the cells in r²SCAN+rVV10 at one k-point, without spin. A cell counts as relaxed if no force is over 0.15 eV/Å. A learned potential proposes how the ions follow a strain or a field, and directions in which it slides are pinned. That can leave one cell's modulus a fifth too high. The moduli are Voigt's averages, an upper bound. Neighbours are counted within 1.32 times the cation's usual distance to its three nearest anions, and their means are over the cations. The mean bond length averages each kind of bond's median. The formation energy is from the elements' crystals and molecules, whose runs had their own cutoff and k-meshes, with no correction. The electrons' responses are plain r²SCAN's. The spectrum is of independent electrons on a finer mesh, with the empty bands raised by HSE06's shift. Tauc's line is fitted where α is 30,000 to 200,000 per cm, and no gap is given where it ends well below the cells' lowest transitions. The index is at 633 nm, from ε∞ in a finite field, with that spectrum's dispersion.", "check_against_measurements": {"summary": "Against measurements on dense films and bulk glasses of oxides and oxynitrides, this method's mean error, and its root-mean-square error in a change, were: density 1% low and 5% (45 cases); Young's modulus 18% low and 21% (29 cases); index 1% high and 3% (34 cases); dielectric constant κ 3% low and 37% (76 cases); Tauc gap 13% low and 23% (31 cases, and 1 with no value). Over amorphous materials of all sorts, they were 1% high and 2% for 50 bond lengths, and 1% high and 13% for 53 coordination numbers. No formation energy or thermal conductivity was compared.", "properties": {"density": {"bar": "met", "least_change_taken_as_resolved": "12%"}, "Young's modulus": {"bar": "missed, with an error in a change of 21% (23% among films), against a bar of 11% and 64% for predicting no change", "least_change_taken_as_resolved": "26%"}, "refractive index": {"bar": "missed, with an error in a change of 4.1% among films, against a bar of 3.5% and 19% for predicting no change", "least_change_taken_as_resolved": "7%"}, "dielectric constant κ": {"bar": "missed, with an error in a change of 37% (45% among films), against a bar of 15% and 90% for predicting no change", "least_change_taken_as_resolved": "57%"}, "Tauc gap": {"bar": "missed, with an error in a change of 23%, against a bar of 9% and 39% for predicting no change", "least_change_taken_as_resolved": "26%"}, "mean bond length": {"bar": "missed, with an error in a change of 2.7% among films, against a bar of 2% and 22% for predicting no change", "least_change_taken_as_resolved": "4%"}, "mean coordination number": {"bar": "missed, with an error in a change of 13% (15% among films), against a bar of 10% and 69% for predicting no change", "least_change_taken_as_resolved": "17%"}}}, "known_limit": "In the comparison with measurements, five of nine films with much La or Zr had a calculated κ of 1.6 to 1.8 times the measured one, though two of LaLuO₃ had a third too little. So a rise in κ that comes from adding either may not be real.", "density_g_per_cm3": {"mean": 5.838, "standard_error": 0.055, "cells": 6}, "youngs_modulus_gpa": {"mean": 83.243, "standard_error": 5.782, "cells": 6}, "refractive_index": {"mean": 2.172, "standard_error": 0.008, "cells": 4}, "static_dielectric_constant": {"mean": 21.518, "standard_error": 0.489, "cells": 4}, "tauc_gap_ev": {"mean": 3.658, "standard_error": 0.055, "cells": 4}, "mean_coordination": {"mean": 5.704, "standard_error": 0.047, "cells": 6}, "mean_bond_length_angstrom": {"mean": 2.314, "standard_error": 0.006, "cells": 6}, "formation_energy_ev_per_atom": {"mean": -2.746, "standard_error": 0.012, "cells": 6}, "reuss_lower_bound_on_youngs_modulus_gpa": 69.309, "neighbours": {"Hf": {"N": {"number": 2.773, "median_distance_angstrom": 2.099}, "O": {"number": 2.318, "median_distance_angstrom": 2.072}}, "La": {"N": {"number": 2.301, "median_distance_angstrom": 2.561}, "O": {"number": 4.336, "median_distance_angstrom": 2.508}}, "N": {"Hf": {"number": 0.469, "median_distance_angstrom": 2.099}, "La": {"number": 2.585, "median_distance_angstrom": 2.561}, "Si": {"number": 1.162, "median_distance_angstrom": 1.714}}, "O": {"Hf": {"number": 0.241, "median_distance_angstrom": 2.072}, "La": {"number": 2.986, "median_distance_angstrom": 2.508}, "Si": {"number": 0.646, "median_distance_angstrom": 1.663}}, "Si": {"N": {"number": 2.097, "median_distance_angstrom": 1.714}, "O": {"number": 1.903, "median_distance_angstrom": 1.663}}}, "spectrum": {"note": "Near and below the gap it includes the defect states that so fast a quench leaves.", "photon_energy_ev": [2.7, 3.2, 3.7, 4.2, 4.7, 5.2, 5.7, 6.2, 6.7], "epsilon_2": [0.0, 0.0, 0.039, 0.414, 1.175, 2.269, 3.08, 3.614, 3.965]}, "notes_on_the_results": {"remarks": ["HSE06's highest filled and lowest empty levels at Γ, which may be a defect's, lie 3.27, 3.75, 3.46, 3.66 eV apart in the cells. It puts the six levels on each side of the gap 0.88 eV further apart, on average, than r²SCAN does.", "Tauc's line is fitted to the cells' mean r²SCAN spectrum of independent electrons, raised by that much, where α is 30,000 to 200,000 cm⁻¹. α first reaches 10,000 cm⁻¹ at 3.90 eV and 100,000 cm⁻¹ at 4.70 eV.", "The cells' own indices are 2.151, 2.178, 2.174, 2.188, and those cells' mean density is 5.878 g/cm³."]}, "run_times": ["melt and quench on the learned potential PET-MAD-S 1.6 (with VASP's single points, to correct its pressure), 6 runs (97 atoms): 5,266 to 13,227 s each on 4 vCPUs (AMD EPYC).", "r²SCAN+rVV10 relaxation in VASP, 6 runs (97 atoms): 491 to 2,098 s each on 16 vCPUs (AMD EPYC, Intel Xeon).", "r²SCAN response to a field in VASP, 4 runs (97 atoms): 1,805 to 3,263 s each on 16 vCPUs (AMD EPYC, Intel Xeon).", "r²SCAN+rVV10 force constants in VASP, 4 runs (97 atoms): 1,004 to 1,529 s each on 16 vCPUs (AMD EPYC, Intel Xeon).", "r²SCAN+rVV10 elastic constants in VASP, 6 runs (97 atoms): 1,592 to 3,201 s each on 16 vCPUs (AMD EPYC, Intel Xeon).", "HSE06 levels in VASP, 4 runs (97 atoms): 338 to 536 s each on 16 vCPUs (AMD EPYC, Intel Xeon).", "r²SCAN optical spectrum in VASP, 4 runs (97 atoms): 888 to 1,600 s each on 16 vCPUs (AMD EPYC, Intel Xeon)."]}